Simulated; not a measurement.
{"formula": "CrAl8", "space_group": "I4/mmm", "property": "relaxed structure and formation energy", "method": {"name": "r²SCAN", "program": "dft", "known_error": "On magnetic metals in our tests, it missed measured formation enthalpies by 0.08 eV per atom and volumes by 2% on average. Its competing phases and elements may have used any of our builds. Put on one zero, their energies agreed within 0.13 meV per atom in nine of ten, but about one magnetic run in fifty ended in another state."}, "notes": ["A learned potential took the relaxation's first steps, and DFT finished it. No distortion of lower symmetry was looked for, except any that an order of spins or orbitals brings, so the crystal may be unstable against one.", "The hull is built from a list of measured and predicted phases of these elements, in the same method. Most of those were relaxed by a learned potential and then loosely by DFT, which in a few left the potential's cell as it was.", "In our tests the cohesive energies of 22 transition metals missed by 0.4 eV per atom on average, and a compound carries its elements' errors in proportion.", "The states at the Fermi level are averaged over about 0.1 eV.", "A label such as Al1 counts that element's sites, in the structure's order.", "The formation energy is relative to antiferromagnetic bcc Cr and fcc Al.", "Our list of phases has no other structure of this formula, so none was compared.", "r²SCAN puts the magnetic metals Cr, Fe and Co too low in energy beside many of their compounds, so one that has been made can seem unstable, most of all where that element is among its competing phases. In our tests, the formation energies of CoSb, Co₂P, Zr₂Co, HfCo₂, FeGe, FeSi and Cr₃Si lay about 0.1 to 0.2 eV per atom above measured ones, but those of Pt's alloys with Cr or Fe (CrPt₃, FePt, FePt₃ and Fe₃Pt) lay about as far below.", "r²SCAN can give a metal moments that are too large, or that the real one lacks, and can choose the wrong order."], "values": {"formation_energy_eV_per_atom": -0.028, "energy_above_hull_meV_per_atom": 61, "cohesive_energy_eV_per_atom": 3.61, "band_gap_eV": 0.0, "states_at_fermi_level_per_eV_per_atom": 0.48, "unenhanced_sommerfeld_coefficient_mJ_per_K2_per_mol_of_atoms": 1.13, "density_g_per_cm3": 3.16, "volume_Å3_per_atom": 15.62, "magnetic_order": "ferromagnetic", "kind_of_order_is_decided_in_this_method": true, "net_moment_μB_per_formula_unit": 3.2, "dimensions_of_bonding": 3, "is_polar": false, "nearest_neighbours_Å": {"Al–Al": 2.74, "Cr–Al": 2.76}, "neighbours": {"Cr": "12 Al (8 at 2.76 and 4 at 2.78 Å) [cuboctahedron]", "Al1": "10 Al at 2.74 to 2.88 Å and 2 Cr at 2.76 Å [cuboctahedron]", "Al2": "1 Cr at 2.78 Å and 11 Al at 2.78 to 2.89 Å [cuboctahedron]"}, "shortest_distances_of_other_pairs_Å": {"Cr–Cr": 3.94}, "lowest_mixture_of_other_formulas": [{"formula": "Al", "share_of_atoms": 0.556}, {"formula": "CrAl3", "space_group": "I4/mmm", "share_of_atoms": 0.444, "formation_energy_eV_per_atom": -0.201, "structure_is_from": "the Materials Project"}], "energy_above_that_mixture_meV_per_atom": 61}, "structure": {"cell": {"a": 8.446, "c": 3.941}, "sites": [["Cr", "2a", 0, 0, 0], ["Al", "8h", 0.3379, 0.3379, 0], ["Al", "8i", 0.3288, 0, 0]], "relaxed_in": "r²SCAN", "before_relaxation": {"source": "a calculated one from the Alexandria database", "space_group": "I4/mmm", "cell": {"a": 8.444, "c": 3.999}, "sites": [["Cr", "2a", 0, 0, 0], ["Al", "8h", 0.3393, 0.3393, 0], ["Al", "8i", 0.3273, 0, 0]]}}, "run_times": {"relaxation_and_ground_state": ["The learned potential PET-OMat, first guess at the structure, which DFT may not use (9 atoms): 8 s on 4 vCPUs (AMD EPYC).", "r²SCAN single point, 9 runs (spin-polarised): from 7 s (9 atoms, 81 k-points) to 1.7 min (18 atoms, 640 k-points) on 4 vCPUs (Intel Xeon), summing to 4.1 min.", "r²SCAN single point, 2 runs (36 atoms, spin-polarised): 18 s (80 k-points, light settings) and 24 s (320 k-points) on 16 vCPUs (AMD EPYC).", "r²SCAN relaxation (9 atoms, 320 k-points, spin-polarised, 5 steps): 20 s on 4 vCPUs (Intel Xeon 6975P-C).", "r²SCAN relaxation, 4 runs (spin-polarised): from 3 s (9 atoms, 648 k-points, 5 steps) to 5 s (36 atoms, 320 k-points, 4 steps) on one H100 GPU, summing to 16 s.", "r²SCAN relaxation, 2 runs (18 atoms, spin-polarised): 20 s (144 k-points, 6 steps) and 20 s (640 k-points, 4 steps) on 16 vCPUs (AMD EPYC).", "r²SCAN single point with band energies (9 atoms, 1,280 k-points, bands at 150 k-points, spin-polarised): 35 s on 4 vCPUs (Intel Xeon 6975P-C).", "Together these used 42 vCPU-minutes and 16 s of an H100."]}}